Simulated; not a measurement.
{"material": "amorphous La₅₁Zr₄₂Ge₇ oxide", "nominal_atomic_percent": {"Ge": 2.55, "La": 18.58, "O": 63.57, "Zr": 15.3}, "how_its_cells_were_made": "The learned potential PET-MAD-S 1.6 cooled 6 melts of about 99 atoms (starting temperature 3900 to 4300 K) at 87 to 280 K/ps, with its pressure corrected to DFT's, to 45% of their starting temperature, and then to 300 K in a few ps. VASP, in r²SCAN+rVV10 without spin, then relaxed each glass's atoms and volume at 0 K. Springs kept the hot anions from pairing. So fast a quench leaves more disorder than a real glass has, and the composition may really crystallise or unmix.", "cells": 6, "density": {"method": "The volume that VASP's r²SCAN+rVV10 gave after the learned potential's quench.", "known_error": "It was 4% from the measured density (root mean square) in 45 oxide glasses and dense films.", "g_per_cm3": 5.78}, "thermal_conductivity": {"method": "Calculated by the harmonic theory of Allen and Feldman, in r²SCAN+rVV10 without spin, by our plane-wave PAW DFT code. That relaxed each cell's atoms again at its volume, to 0.003 eV/Å, and found its force constants by perturbation theory, at 500 eV and Γ. They were interpolated to 4×4×4 wavevectors, with the long-ranged forces of the Born charges. A mode's diffusivity sums its couplings to the others by the heat flux, and we gave that sum's delta function a Gaussian's standard deviation of 0.9 to 1 meV, which is four spacings of the lower half of the modes. The modes have Bose–Einstein statistics, and the structure is frozen at every temperature. Anharmonicity, the long free paths of sound waves, any electrons' heat and a film's interfaces are left out.", "known_error": "It usually reads low, and it failed its check on films. For about 55 bulk oxide glasses at room temperature, it gave a median 0.8 of the measured value, and 0.65 to 1.1 for eight in ten. About a quarter of those were measured as diffusivities, which we multiplied by our own heat capacities. For 19 oxide and nitride films the median was 0.8 too, but that range was 0.5 to 1.6, and it predicted the changes between one laboratory's films no better than assuming none. In–Zn and In–Ga–Zn oxides read 0.45 to 0.75, and no oxide of Hf or Zr could be checked. Other temperatures are nearly unchecked, and the cold values can be much lower still, as Si₃N₄'s was at 100 K.", "numerical_tests": "In tests on three to fourteen oxide cells each, other k-points, a higher cutoff or HSE06 moved the value at 300 K by under 2%. Twice the atoms moved Al₂O₃'s by 2%, and SiO₂'s by −1 ± 8%. VASP's force constants, with our own sum, agreed within 3% in two cells.", "cautions": ["Some of these results are doubtful; see the notes after them."], "at_300_k_w_per_m_k": 0.774, "its_standard_error_over_the_cells": 0.01, "by_cell_at_300_k_w_per_m_k": {"1": 0.803, "2": 0.744, "3": 0.765, "4": 0.77, "5": 0.757, "6": 0.808}, "thermal_diffusivity_at_300_k_mm2_per_s": 0.347, "by_temperature_w_per_m_k": {"100 K": 0.42, "150 K": 0.564, "200 K": 0.662, "250 K": 0.729, "300 K": 0.774, "400 K": 0.829, "500 K": 0.858, "600 K": 0.876}, "notes_on_the_results": {"cautions": ["In cell 6, the Bragg reflections are near or over our limit for a glass, so there may be some crystalline order.", "In cell 5, some interpolated modes away from Γ are imaginary, and are left out."]}}, "minimum_thermal_conductivity": {"method": "Cahill and Pohl's formula, for comparison, with the speeds of sound from Voigt's averages of VASP's r²SCAN+rVV10 elastic constants. For those a learned potential proposed how the ions follow a strain.", "known_error": "For about 75 oxides and nitrides, the value at 300 K was a median 1.0 times the measured one, and 0.7 to 1.6 for eight in ten. Such cells' Young's moduli average about a fifth under the measured ones, so the speeds are probably a tenth low.", "longitudinal_and_transverse_speeds_km_per_s": [4.87, 2.51], "at_300_k_w_per_m_k": 0.83, "at_high_temperature_w_per_m_k": 0.91}, "thermodynamics": {"method": "Our harmonic sums over the same r²SCAN+rVV10 modes of our DFT code, at constant volume.", "known_error": "They weren't checked against measurements. They leave out anharmonicity, expansion, the glass transition and the configurational entropy.", "heat_capacity_j_per_g_k": {"100 K": 0.177, "150 K": 0.258, "200 K": 0.317, "250 K": 0.357, "300 K": 0.386, "400 K": 0.421, "500 K": 0.441, "600 K": 0.452}, "vibrational_entropy_at_300_k_j_per_k_and_mole_of_atoms": 22.7, "zero_point_energy_mev_per_atom": 59.3}, "vibrations": {"method": "Our sums over the same harmonic r²SCAN+rVV10 modes and Allen–Feldman diffusivities of our DFT code, with the cells pooled. A participation ratio is 1 where all atoms share a mode's energy equally.", "known_error": "They weren't checked against measurements. In four cells of various glasses, VASP's wavenumbers agreed within about 5 cm⁻¹ (root mean square). So small a cell describes the lowest band poorly, and overstates a localised mode's participation ratio.", "columns": ["per cent of the modes", "their mean diffusivity in mm²/s", "per cent of the conductivity at 300 K", "their mean participation ratio at Γ", "per cent of the infrared intensity at Γ, by the Born charges of every cell"], "by_wavenumber_per_cm": {"0 to 50": [2.4, 0.8, 6.8, 0.19, 0.3], "50 to 100": [9.4, 0.502, 16.7, 0.24, 1.5], "100 to 150": [11.4, 0.414, 16.5, 0.32, 3.2], "150 to 200": [10.1, 0.349, 12.0, 0.41, 6.5], "200 to 250": [9.6, 0.286, 9.0, 0.41, 8.8], "250 to 300": [9.2, 0.282, 8.1, 0.39, 13.1], "300 to 350": [8.8, 0.283, 7.4, 0.37, 18.4], "350 to 400": [7.7, 0.293, 6.3, 0.35, 12.2], "400 to 450": [6.5, 0.283, 4.8, 0.32, 9.3], "450 to 500": [6.1, 0.28, 4.1, 0.28, 8.2], "500 to 550": [4.8, 0.294, 3.1, 0.27, 6.0], "550 to 600": [3.6, 0.321, 2.3, 0.26, 4.6], "600 to 650": [2.9, 0.31, 1.6, 0.23, 2.9], "650 to 700": [2.9, 0.204, 0.9, 0.18, 1.4], "700 to 750": [2.2, 0.112, 0.4, 0.11, 1.5], "750 to 800": [1.7, 0.081, 0.2, 0.07, 1.4], "800 to 850": [0.5, 0.032, 0.0, 0.03, 0.6], "850 to 900": [0.1, 0.003, 0.0, 0.02, 0.0]}}, "dielectric_response": {"method": "Perturbation theory in r²SCAN+rVV10 by our DFT code, on a shifted 2×2×2 mesh, with the ions' part from the harmonic modes at Γ. One soft mode can dominate that part in a cell, so these are medians over every cell.", "known_error": "These weren't themselves checked against measurements. In 356 oxide cells both constants were a median 2% above those of a method in VASP, whose static constant erred by about 25% against measured oxides. That one was 1.6 to 1.8 times too high for five of nine films with much La or Zr, and only 0.4 to 0.6 of the four highest measured constants, those of Nb₂O₅, SrTa₂O₆, LaLuO₃ and a bismuth borate.", "electronic_dielectric_constant": 4.25, "static_dielectric_constant": 24.1, "mean_born_charges_e": {"Ge": 3.43, "La": 4.16, "O": -2.53, "Zr": 4.86}}, "notes_on_the_results": {"remarks": ["1 of the 6 melts showed Bragg peaks at first, and ended amorphous only when cooled again, faster."]}, "run_times": ["r²SCAN+rVV10 relaxation, perturbation theory with a field and Allen–Feldman sums in our DFT code, 6 runs (96 to 104 atoms): 563 to 732 s each on 16 vCPUs (AMD EPYC)."]}